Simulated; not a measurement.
{"formula": "RbCeMgCl6", "space_group": "P-31c", "property": "magnetic ground state among collinear orders", "method": {"name": "r²SCAN+U (U = 1 eV on Ce)", "program": "dft", "known_error": "On oxides and halides of Ce and uranium we have tested it on only two measured magnets, which are too few to give its error."}, "notes": ["The moments are spins alone, and a site's is that within a sphere whose radius is about 0.4 of its atom's shortest bond.", "This is the lowest state found from seven collinear starts.", "The electrons with a U may settle in several states, and this is the lowest that a search found in this cell. The moment on Ce is the spin alone, without the orbital moment, which opposes the spin and is usually larger.", "In our tests on UO₂, CeO₂ and CeF₃, the gap in r²SCAN+U was about 1 to 3 eV too narrow (against the measured gaps in Chen and Kaltsoyannis, J. Phys. Chem. C 126, 11426, 2022; Lukens et al., Chemical Science, 2023; and Itoh et al., Journal of Luminescence, 2009)."], "caution": "Some of these results are doubtful; see the notes after them.", "values": {"magnetic_order": "ferromagnetic", "kind_of_order_is_decided_in_this_method": false, "net_moment_μB_per_formula_unit": 1.0, "magnetisation_T": 0.039, "site_moments_μB": {"Ce": 0.99}}, "structure": {"cell": {"a": 6.932, "c": 14.223}, "sites": [["Rb", "2b", 0, 0, 0], ["Ce", "2c", "1/3", "2/3", 0.25], ["Mg", "2d", "2/3", "1/3", 0.25], ["Cl", "12i", 0.0272, 0.3836, 0.6461]], "relaxed_in": "r²SCAN+U (U = 1 eV on Ce)", "starting_structure": "a calculated one from the Alexandria database"}, "ground_state": {"method": "r²SCAN+U", "program": "dft", "energy_above_hull_meV_per_atom": 36}, "notes_on_the_results": {"notes": ["The lowest orders that were compared lie within 1 meV per magnetic atom of each other, so in this method the crystal would order only below about 10 K, if at all, unless other pairs of spins couple more strongly.", "The magnetic order is undecided, since the lowest states are too close to rank with confidence. One of them has opposed spins and no net moment, and the values are for another."]}}